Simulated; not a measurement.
{"formula": "MgZnGa6", "space_group": "P4/mmm", "property": "electric field gradients and quadrupole couplings", "method": {"name": "r²SCAN", "program": "dft", "known_error": "In our tests on 74 crystals, 83 quadrupole couplings of various elements lay typically 10% from the measured ones, and within 25% four times in five, though small ones can be far off."}, "caution": "Some of these results are doubtful; see the notes after them.", "structure": {"cell": {"a": 4.088, "c": 8.313}, "sites": [["Mg", "1a", 0, 0, 0], ["Zn", "1b", 0, 0, 0.5], ["Ga", "1c", 0.5, 0.5, 0], ["Ga", "1d", 0.5, 0.5, 0.5], ["Ga", "4i", 0, 0.5, 0.2566]], "relaxed_in": "r²SCAN", "starting_structure": "a calculated one from the Alexandria database"}, "values": {"sites": null}, "ground_state": {"method": "r²SCAN", "program": "dft", "energy_above_hull_meV_per_atom": 113, "magnetic_order": "none"}, "notes_on_the_results": {"notes": ["The gradients are for atoms at rest. Vzz is the tensor's principal value of largest size, in 10²¹ V/m², and η its asymmetry. C_Q is the size of eQVzz/h, for ⁶⁹Ga, which has spin 3/2 and Q = +171 mb (Stone, IAEA, INDC(NDS)-0833, 2021). A site's number counts its element's sites in the structure's order. None is given as a value, since a gradient at Ga didn't settle.", "At Ga1, Vzz = +3.14 along c and η = 0, so ⁶⁹Ga has C_Q = 13.0 MHz and its NQR line at 6.49 MHz. A coarser mesh of k-points changes it by 8%.", "The gradient at Ga2 didn't settle, since its Vzz of about −0.02 changes by 0.08 on a coarser mesh of k-points.", "At Ga3, Vzz = +1.12 at right angles to c and η = 0.27, so ⁶⁹Ga has C_Q = 4.62 MHz and its NQR line at 2.34 MHz. A coarser mesh of k-points changes it by 7%.", "By Löwdin's projections, Ga1's p orbital along the axis of Vzz holds 0.60 electrons, and the two across it 0.79 each on average; Ga3's p orbital along the axis of Vzz holds 0.62 electrons, and the two across it 0.76 each on average. These counts move charge from anions to cations, so they compare only between sites with like neighbours, and to about 0.03 electron. In our tests an imbalance of under 0.2 electron followed the gradient poorly.", "Vzz at other sites: Mg +0.03, Zn +0.03. Vzz at Mg and Zn is unsure, since it changes much with the k-points.", "At another element's site that isn't called unsure, a coarser mesh of k-points may change the gradient by up to a quarter, or by 0.04 × 10²¹ V/m² where it is small."]}, "run_times": {"this_property": ["r²SCAN single point with electric field gradients (8 atoms, 2,744 k-points): 13 s on 16 vCPUs (AMD EPYC).", "r²SCAN single point with electric field gradients (8 atoms, 1,280 k-points): 28 s on 4 vCPUs (AMD EPYC).", "r²SCAN single point (8 atoms, 576 k-points): 36 s on 4 vCPUs (AMD EPYC).", "Together these used 7.7 vCPU-minutes."]}}